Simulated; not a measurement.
{"formula": "MnPd4Au3", "space_group": "I4/mmm", "property": "relaxed structure and formation energy", "method": {"name": "r²SCAN", "program": "dft", "known_error": "On magnetic metals in our tests, it missed measured formation enthalpies by 0.08 eV per atom and volumes by 2% on average. Its competing phases and elements may have used any of our builds. Put on one zero, their energies agreed within 0.13 meV per atom in nine of ten, but about one magnetic run in fifty ended in another state."}, "notes": ["A learned potential took the relaxation's first steps, and DFT finished it. No distortion of lower symmetry was looked for, except any that an order of spins or orbitals brings, so the crystal may be unstable against one.", "The values with spin–orbit coupling rest on a further run, with no atom moved and the spins started along c. All the others leave it out.", "The hull is built from a list of measured and predicted phases of these elements, in the same method. Most of those were relaxed by a learned potential and then loosely by DFT, which in a few left the potential's cell as it was.", "In our tests the cohesive energies of 22 transition metals missed by 0.4 eV per atom on average, and a compound carries its elements' errors in proportion.", "The states at the Fermi level are averaged over about 0.1 eV.", "A label such as Au1 counts that element's sites, in the structure's order.", "The formation energy is relative to antiferromagnetic δ-Mn (lower in r²SCAN than its usual form), fcc Pd (ferromagnetic in r²SCAN, unlike the real metal; the moments lower that metal by about 10 meV per Pd atom) and fcc Au.", "Our list of phases has no other structure of this formula, so none was compared.", "A non-collinear magnetic order, of which none was calculated, may be lower.", "r²SCAN can give a metal moments that are too large, or that the real one lacks, and can choose the wrong order."], "caution": "Some of these results are doubtful; see the notes after them.", "values": {"formation_energy_eV_per_atom": -0.258, "energy_above_hull_meV_per_atom": 6, "cohesive_energy_eV_per_atom": 4.0, "band_gap_eV": 0.0, "states_at_fermi_level_per_eV_per_atom": 0.37, "unenhanced_sommerfeld_coefficient_mJ_per_K2_per_mol_of_atoms": 0.87, "density_g_per_cm3": 14.04, "volume_Å3_per_atom": 15.84, "magnetic_order": "ferromagnetic", "kind_of_order_is_decided_in_this_method": false, "net_moment_μB_per_formula_unit": 4.75, "formation_energy_with_spin_orbit_eV_per_atom": -0.265, "band_gap_with_spin_orbit_eV": 0.0, "states_at_fermi_level_with_spin_orbit_per_eV_per_atom": 0.38, "dimensions_of_bonding": 3, "is_polar": false, "nearest_neighbours_Å": {"Mn–Pd": 2.76, "Pd–Au": 2.76}, "neighbours": {"Mn": "8 Pd at 2.76 Å and 4 Au at 2.86 Å [cuboctahedron]", "Pd": "2 Mn at 2.76 Å, 6 Au (2 at 2.76, 2 at 2.83 and 2 at 2.85 Å) and 4 Pd at 2.86 Å [cuboctahedron]", "Au1": "8 Pd at 2.76 Å and 4 Mn at 2.86 Å [cuboctahedron]", "Au2": "8 Pd (4 at 2.83 and 4 at 2.85 Å) and 4 Au at 2.86 Å [cuboctahedron]"}, "lowest_mixture_of_other_formulas": [{"formula": "MnPd3Au2", "space_group": "Cmmm", "share_of_atoms": 0.75, "formation_energy_eV_per_atom": -0.315, "structure_is_by_analogy": true}, {"formula": "PdAu", "space_group": "I4_1/amd", "share_of_atoms": 0.25, "formation_energy_eV_per_atom": -0.111, "structure_is_from": "our own calculations"}], "energy_above_that_mixture_meV_per_atom": 6}, "structure": {"cell": {"a": 4.048, "c": 15.467}, "sites": [["Mn", "2a", 0, 0, 0], ["Pd", "8g", 0, 0.5, 0.1213], ["Au", "2b", 0, 0, 0.5], ["Au", "4e", 0, 0, 0.2511]], "relaxed_in": "r²SCAN", "before_relaxation": {"source": "a calculated one from the Alexandria database", "space_group": "I4/mmm", "cell": {"a": 4.072, "c": 15.666}, "sites": [["Mn", "2a", 0, 0, 0], ["Pd", "8g", 0, 0.5, 0.1208], ["Au", "2b", 0, 0, 0.5], ["Au", "4e", 0, 0, 0.2508]]}}, "notes_on_the_results": {"notes": ["Another state ties with parallel spins, which are shown by convention.", "The relaxed crystal is itself among the listed phases, one from Alexandria.", "The magnetic order is undecided, since the lowest states are too close to rank with confidence."]}, "run_times": {"relaxation_and_ground_state": ["The learned potential PET-OMat, first guess at the structure, which DFT may not use (8 atoms): 9 s on 4 vCPUs (AMD EPYC).", "r²SCAN single point, 5 runs (8 atoms, spin-polarised): from 9 s (64 k-points) to 28 s (800 k-points) on 4 vCPUs (AMD EPYC), summing to 80 s.", "r²SCAN single point, 5 runs (spin-polarised): from 13 s (16 atoms, 196 k-points, light settings) to 89 s (32 atoms, 144 k-points, light settings) on 16 vCPUs (AMD EPYC), summing to 3.1 min.", "r²SCAN relaxation, 2 runs (8 atoms, spin-polarised, 5 steps): 13 s (400 k-points) and 20 s (800 k-points) on 16 vCPUs (AMD EPYC).", "r²SCAN single point with band energies (8 atoms, 800 k-points, bands at 172 k-points, spin-polarised): 18 s on 16 vCPUs (AMD EPYC).", "r²SCAN single point with density of states (8 atoms, 147 k-points, 1,176-point k-mesh for the density of states, spin-polarised): 11 s on 16 vCPUs (AMD EPYC).", "r²SCAN+SOC single point with density of states (8 atoms, 147 k-points, 1,176-point k-mesh for the density of states): 23 s on 16 vCPUs (AMD EPYC).", "Together these used 78 vCPU-minutes."]}}